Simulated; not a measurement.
{"formula": "KTlGa2Cl8", "space_group": "R-3", "property": "spin–orbit splittings at the band edges", "method": {"name": "r²SCAN with spin–orbit coupling", "program": "dft", "known_error": "In our tests on 11 semiconductors with no atom heavier than tellurium, r²SCAN's split-off energies were typically 5% under the measured ones (in Carrier and Wei, arXiv:cond-mat/0403409), while its gaps are usually too narrow, and its spin splittings have had only one test against measurement (Sakano et al., arXiv:1205.3005)."}, "notes": ["The bands, and so the gap, were made self-consistent with spin–orbit coupling, with no atom moved.", "The crystal has an inversion, which with time reversal keeps every level twofold, so no band's spins are split.", "Coordinates of k are in the reciprocal axes of the conventional cell.", "The remaining notes are on the crystal's structure and ground state.", "Without spin–orbit coupling, the gap in r²SCAN+rVV10 of a halide of Tl or Pb is typically about 10% too narrow.", "With spin–orbit coupling a gap in r²SCAN+rVV10 is usually too narrow, so it needn't be nearer the real one than the gap without."], "values": {"r²SCAN_gap_without_the_coupling_eV": 5.36, "r²SCAN_gap_with_the_coupling_eV": 5.17, "valence_top_at": "near k = (0.54, −0.38, 0.92)", "conduction_bottom_at": "zone-boundary point k = (0, 0, 1.5)", "valence_spin_splitting_meV": 0, "valence_spin_splitting_coefficient_α_eV_Å": 0, "conduction_spin_splitting_meV": 0, "conduction_spin_splitting_coefficient_α_eV_Å": 0}, "structure": {"cell": {"a": 6.613, "c": 26.874}, "sites": [["K", "3a", 0, 0, 0], ["Tl", "3b", 0, 0, 0.5], ["Ga", "6c", 0, 0, 0.2409], ["Cl", "6c", 0, 0, 0.1601], ["Cl", "18f", -0.0056, 0.3945, 0.935]], "relaxed_in": "r²SCAN+rVV10", "starting_structure": "a calculated one from the Alexandria database"}, "ground_state": {"method": "r²SCAN+rVV10", "program": "dft", "energy_above_hull_meV_per_atom": 7, "magnetic_order": "none"}, "notes_on_the_results": {"notes": ["Without the coupling, neither edge is a threefold level that lies clear of the other bands, so no split-off energy is given."]}, "run_times": {"this_property": ["r²SCAN single point, 2 runs (12 atoms): 13 s (32 k-points) and 27 s (196 k-points) on 4 vCPUs (Intel Xeon).", "r²SCAN single point with band energies (12 atoms, 32 k-points, bands at 51 k-points): 7 s on 16 vCPUs (Intel Xeon).", "r²SCAN single point with band energies (12 atoms, 32 k-points, bands at 26 k-points): 13 s on 4 vCPUs (Intel Xeon).", "r²SCAN+SOC single point with band energies (12 atoms, 32 k-points, with a search for the band edges over many further k-points): 7 s on 16 vCPUs (AMD EPYC).", "Together these used 7.3 vCPU-minutes."]}}